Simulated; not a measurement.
{"formula": "TlF4", "space_group": "C2/m", "property": "spin–orbit splittings at the band edges", "method": {"name": "r²SCAN with spin–orbit coupling", "program": "dft", "known_error": "In our tests on 11 semiconductors with no atom heavier than tellurium, r²SCAN's split-off energies were typically 5% under the measured ones (in Carrier and Wei, arXiv:cond-mat/0403409), while its gaps are usually too narrow, and its spin splittings have had only one test against measurement (Sakano et al., arXiv:1205.3005)."}, "notes": ["The bands, and so the gap, were made self-consistent with spin–orbit coupling, with no atom moved.", "The crystal has an inversion, which with time reversal keeps every level twofold, so no band's spins are split.", "Coordinates of k are in the reciprocal axes of the conventional cell.", "The remaining notes are on the crystal's structure and ground state.", "The gap of a halide in r²SCAN+rVV10 is typically 25 to 35% too narrow, by our tests."], "structure": {"cell": {"a": 6.077, "b": 10.423, "c": 5.036, "beta": 104.76}, "sites": [["Tl", "4g", 0, 0.1692, 0], ["F", "4i", 0.1205, 0, 0.8187], ["F", "4i", 0.4113, 0, 0.5669], ["F", "8j", 0.1702, 0.2789, 0.7402]], "relaxed_in": "r²SCAN+rVV10", "starting_structure": "a calculated one from the Open Quantum Materials Database"}, "values": {"r²SCAN_gap_without_the_coupling_eV": 3.03, "r²SCAN_gap_with_the_coupling_eV": 3.02, "valence_top_at": "zone-boundary point k = (0, 1, 0.5)", "conduction_bottom_at": "Γ", "valence_spin_splitting_meV": 0, "valence_spin_splitting_coefficient_α_eV_Å": 0, "conduction_spin_splitting_meV": 0, "conduction_spin_splitting_coefficient_α_eV_Å": 0}, "ground_state": {"method": "r²SCAN+rVV10", "program": "dft", "energy_above_hull_meV_per_atom": 127, "magnetic_order": "none"}, "notes_on_the_results": {"notes": ["Without the coupling, neither edge is a threefold level that lies clear of the other bands, so no split-off energy is given."]}, "run_times": {"this_property": ["r²SCAN single point, 2 runs (10 atoms): 9 s (80 k-points) and 14 s (252 k-points) on 4 vCPUs (Intel Xeon).", "r²SCAN single point with band energies (10 atoms, 80 k-points, bands at 128 k-points): 9 s on 16 vCPUs (Intel Xeon).", "r²SCAN single point with band energies, 2 runs (10 atoms, 80 k-points): 8 s (bands at 11 k-points) and 11 s (bands at 32 k-points) on 4 vCPUs (Intel Xeon).", "r²SCAN+SOC single point with band energies (10 atoms, 80 k-points, with a search for the band edges over many further k-points): 8 s on 16 vCPUs (Intel Xeon).", "Together these used 7.3 vCPU-minutes."]}}